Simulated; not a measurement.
{"formula": "Cs2AgBaBr5", "space_group": "Cmc2_1", "property": "spin–orbit splittings at the band edges", "method": {"name": "r²SCAN with spin–orbit coupling", "program": "dft", "known_error": "In our tests on 11 semiconductors with no atom heavier than tellurium, r²SCAN's split-off energies were typically 5% under the measured ones (in Carrier and Wei, arXiv:cond-mat/0403409), while its gaps are usually too narrow, and its spin splittings have had only one test against measurement (Sakano et al., arXiv:1205.3005)."}, "notes": ["The bands, and so the gap, were made self-consistent with spin–orbit coupling, with no atom moved.", "The remaining notes are on the crystal's structure and ground state.", "r²SCAN+rVV10 puts Cu's and Ag's filled d levels too high, so such a compound's gap is typically 1 to 2 eV too narrow, and can close."], "structure": {"cell": {"a": 4.776, "b": 19.835, "c": 14.478}, "sites": [["Cs", "4a", 0, 0.1115, 0], ["Cs", "4a", 0, 0.1269, 0.3517], ["Ag", "4a", 0, 0.4614, 0.273], ["Ba", "4a", 0, 0.1869, 0.6629], ["Br", "4a", 0, 0.0246, 0.686], ["Br", "4a", 0, 0.2959, 0.0176], ["Br", "4a", 0, 0.319, 0.3153], ["Br", "4a", 0, 0.3447, 0.6755], ["Br", "4a", 0, 0.4878, 0.9407]], "relaxed_in": "r²SCAN+rVV10", "starting_structure": "a calculated one from the Alexandria database"}, "values": {"r²SCAN_gap_without_the_coupling_eV": 3.25, "r²SCAN_gap_with_the_coupling_eV": 3.22, "valence_top_at": "Γ", "conduction_bottom_at": "Γ", "valence_spin_splitting_meV": 3, "valence_spin_splitting_coefficient_α_eV_Å": 0.09, "conduction_spin_splitting_meV": 0, "conduction_spin_splitting_coefficient_α_eV_Å": "under 0.05"}, "ground_state": {"method": "r²SCAN+rVV10", "program": "dft", "energy_above_hull_meV_per_atom": 41, "magnetic_order": "none"}, "notes_on_the_results": {"notes": ["Without the coupling, neither edge is a threefold level that lies clear of the other bands, so no split-off energy is given.", "Spins at the valence edge: the band's two branches lie 3.3 meV apart. The edge lies 0.019 Å⁻¹ from Γ, where time reversal makes them meet, and under 1 meV higher than the band there. Near Γ they part by 2αk, with a linear coefficient α of 0.09 eV Å along [1 0 0] and next to nothing across it. The spins keep mostly to one axis, along [0 1 0]. Their component along it makes up 100% of their squared length, with each direction of k weighted by its splitting squared. Rashba's pattern makes up 47% of the spins' squared length, with the same weights.", "Spins at the conduction edge: the band's two branches lie within 1 meV of each other. Near Γ they have no splitting that is linear in k, or one with a coefficient under 0.05 eV Å."]}, "run_times": {"this_property": ["r²SCAN single point (18 atoms, 20 k-points): 29 s on 4 vCPUs (Intel Xeon).", "r²SCAN single point (18 atoms, 81 k-points): 29 s on 16 vCPUs (Intel Xeon).", "r²SCAN single point with band energies (18 atoms, 20 k-points, bands at 28 k-points): 25 s on 16 vCPUs (Intel Xeon).", "r²SCAN single point with band energies (18 atoms, 20 k-points, bands at 5 k-points): 49 s on 4 vCPUs (Intel Xeon).", "r²SCAN+SOC single point with band energies (18 atoms, 20 k-points, with a search for the band edges over many further k-points): 2.8 min on 16 vCPUs (Intel Xeon).", "Together these used 64 vCPU-minutes."]}}